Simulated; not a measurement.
{"material": "Pnma Nb₂C(100) on C2/m Pt₃Si(110)", "family": "joints between two conductors", "design": {"substrate": "Pt3Si", "film": "Nb2C", "fit": 1}, "method": "One abrupt interface between two stoichiometric slabs in vacuum, at 0 K, with the film strained to the substrate. Indices are on the axes of each space group's standard setting. Each crystal was relaxed beforehand in r²SCAN+rVV10 in VASP. The learned potential PET-MAD ranked its faces and endings, and with D3 chose the arrangement, and but for magnetic metals and some other magnets set the film's thinning and inner displacements and each slab's far face, which DFT holds as they are. r²SCAN+rVV10 in our DFT code (PAW, 480 eV, dipole correction) relaxed up to 6 Å on each side of the interface, and the same atoms of each slab alone, for up to three pairs of endings. The values are those of the pair with the highest work of separation less the cost of its two cuts, which is the potential's less what the bare slabs gain in DFT.", "check_against_measurements": {"summary": "The works were compared with published values for 30 pairs. The 6 pairs of solid elements, whose values rest on estimated surface energies, were 0.27 J/m² off (root mean square), but the 24 of a metal on a carbide, nitride or boride, mostly measured as liquid drops and then raised by 28% (the median by which the solid metals' calculated surface energies exceed their liquids' measured surface tensions), were 1.3 J/m² too high on average, and their differences hardly beat predicting none (1.15 against 1.26 J/m²). The work functions of 41 faces, nearly all of elements, were 0.31 eV off, and 0.11 eV too low on average. Works between other compounds, and the distance, are unchecked. About a fifth of the library was added after this comparison: most of its magnets, ordered alloys and semimetals, every crystal of over 24 atoms, and those with Pr, Nd or a noble gas.", "properties": {"work of separation": {"bar": "missed, with an error in a change of 1.18 J/m², against a bar of 0.45 and 1.44 for predicting no change", "least_change_taken_as_resolved": "1.45 J/m²"}, "contact potential": {"bar": "missed, with an error in a change of 0.41 eV, against a bar of 0.30 and 0.82 for predicting no change", "least_change_taken_as_resolved": "0.45 eV"}}}, "warnings": ["Nothing tests how far the two crystals would react in time, or whether this interface could be grown. Other faces, endings or oxygen contents can give very different values."], "caution": "Some of these results are doubtful; see the notes after them.", "substrate": {"formula": "Pt3Si", "space_group": "C2/m", "lattice_lengths_A": [7.682, 7.844, 5.382], "face": "(110)", "cells_in_the_ending": 1, "outer_planes_before_relaxing": "Pt, Pt₂Si at 0.4 Å, Pt₂Si at 2.4 Å, Pt at 2.9 Å", "on_the_relaxed_bare_face": "each element's outermost atom lies at a depth of 0.0 Å for Pt and 0.2 Å for Si", "bare_work_function_eV": 5.5}, "film": {"formula": "Nb2C", "space_group": "Pnma", "lattice_lengths_A": [10.951, 3.088, 4.964], "face": "(100)", "cells_in_the_ending": 1, "outer_planes_before_relaxing": "Nb, C at 0.9 Å, Nb at 1.7 Å, Nb at 2.7 Å", "on_the_relaxed_bare_face": "each element's outermost atom lies at a depth of 0.0 Å for Nb and 0.6 Å for C", "note": "The lattice lengths are the unstrained crystal's, and the bare levels the strained film's.", "bare_work_function_eV": 3.49}, "fit": "7 cells of Nb₂C(100) on 4 of Pt₃Si(110), with [01-1] along [1-12], in 103.8 Å² and 222 atoms; the film is strained by +1.8% and −5.0% in the plane and +1.3% along its normal", "values": {"work_of_separation_J_per_m2": 4.24, "shortest_distance_across_A": 2.1, "contact_potential_eV": -2.02}, "standard_errors": {"work_of_separation_J_per_m2": 0.06, "contact_potential_eV": 0.04}, "definitions": {"work_of_separation_J_per_m2": "The energy to part the interface into two relaxed slabs, with the film still strained.", "shortest_distance_across_A": "The shortest distance between an atom of the substrate and one of the film.", "contact_potential_eV": "The film's work function less the substrate's, on the bare faces that join.", "standard_errors": "Rough allowances for tied endings, a field in a slab, charge in r²SCAN's bands or a semimetal's gap on the k-mesh. They aren't statistical, and leave out the method's own error."}, "search": ["the learned potential PET-MAD, with D3's dispersion, relaxed 64 placings of 4 pairs of endings, and has a work of separation of 4.26 J/m² for this one", "Pt₃Si ends, before relaxing and in one cell of its face, in Pt, Pt₂Si at 0.4 Å, Pt₂Si at 2.4 Å, Pt at 2.9 Å", "Nb₂C ends, before relaxing and in one cell of its face, in Nb, C at 0.9 Å, Nb at 1.7 Å, Nb at 2.7 Å"], "other_endings": ["in the same DFT with Pt₃Si ending in Pt₂Si, Pt at 0.5 Å, Pt at 2.1 Å, Pt₂Si at 2.6 Å and Nb₂C ending in another arrangement of the same planes, which ranks 0.23 J/m² behind: contact potential −2.10 eV and work of separation 4.18 J/m², with a bare work function of 5.50 eV for Pt₃Si, a bare work function of 3.40 eV for Nb₂C and C–Pt nearest across (its joined cell's furthest atom, of Pt, moved 1.56 Å; less sure, for a rearranged joined cell)", "in the same DFT with Nb₂C ending in another arrangement of the same planes, which ranks 0.23 J/m² behind: contact potential −2.10 eV and work of separation 4.12 J/m², with a bare work function of 3.40 eV for Nb₂C and C–Pt nearest across (its joined cell's furthest atom, of Pt, moved 1.56 Å; less sure, for a rearranged joined cell)", "another pair of endings ties with the first, in this ranking or in the potential's alone, so its values could have come first"], "bonding": "shortest distance across 2.10 Å (C–Pt, the film's atom first); contacts within 1.17 times their covalent radii and 0.7 Å of both atoms' shortest: C–Pt 3.9 per nm² at 2.10–2.16 Å, Nb–Pt 18.3 per nm² at 2.64–3.30 Å, Nb–Si 4.8 per nm² at 2.68–3.00 Å", "structure": {"cell_A": [[2.761, 4.823, 0.0], [-16.007, 9.646, 0.0], [0.0, 0.0, 43.2]], "symbols": "Pt Pt Pt Si Si Pt Pt Pt Pt Pt Pt Si Si Pt Pt Pt Pt Pt Pt Si Si Pt Pt Pt Pt Pt Pt Si Si Pt Pt Pt Pt Pt Pt Si Si Pt Pt Pt Pt Pt Pt Si Si Pt Pt Pt Pt Pt Pt Si Si Pt Pt Pt Pt Pt Pt Si Si Pt Pt Pt Pt Pt Pt Si Si Pt Pt Pt Pt Pt Pt Si Si Pt Pt Pt Pt Pt Pt Si Si Pt Pt Pt Pt Pt Pt Si Si Pt Pt Pt Nb C Nb Nb C Nb Nb C Nb Nb C Nb Nb C Nb Nb C Nb Nb C Nb Nb C Nb Nb C Nb Nb C Nb Nb C Nb Nb C Nb Nb C Nb Nb C Nb Nb C Nb Nb C Nb Nb C Nb Nb C Nb Nb C Nb Nb C Nb Nb C Nb Nb C Nb Nb C Nb Nb C Nb Nb C Nb Nb C Nb Nb C Nb Nb C Nb Nb C Nb Nb C Nb Nb C Nb Nb C Nb Nb C Nb Nb C Nb Nb C Nb Nb C Nb Nb C Nb Nb C Nb Nb C Nb Nb C Nb Nb C Nb Nb C Nb", "substrate_atoms": 96, "positions_from_the_learned_potential_A": [[-7.63, 6.13, 7.09], [-4.98, 6.79, 7.27], [-6.86, 8.92, 7.33], [-9.22, 8.88, 7.27], [-6.19, 7.46, 9.22], [-8.52, 7.51, 9.33], [-10.44, 9.58, 9.42], [-5.12, 5.38, 9.8], [-5.11, 7.7, 11.44], [-7.79, 8.28, 11.85], [-7.05, 5.61, 11.9], [-4.02, 5.6, 11.92], [-8.95, 9.03, 13.86], [-5.91, 9.02, 13.87], [-5.17, 6.35, 13.92], [-7.87, 6.93, 14.32], [-7.82, 9.22, 15.95], [-7.89, 4.94, 16.34], [-4.44, 7.17, 16.43], [-6.76, 7.12, 16.49], [-3.77, 5.9, 18.32], [-6.22, 5.77, 18.49], [-8.13, 7.86, 18.37], [-6.85, 9.37, 20.17], [-10.25, 10.95, 7.09], [-10.37, 6.79, 7.27], [-12.25, 8.92, 7.33], [-14.6, 8.88, 7.27], [-11.57, 7.46, 9.22], [-11.14, 12.34, 9.33], [-15.83, 9.58, 9.42], [-7.74, 10.2, 9.8], [-10.49, 7.7, 11.44], [-13.18, 8.28, 11.85], [-9.68, 10.43, 11.9], [-6.64, 10.42, 11.92], [-14.33, 9.03, 13.86], [-11.29, 9.02, 13.87], [-7.79, 11.17, 13.92], [-10.49, 11.76, 14.34], [-13.23, 9.25, 16.0], [-10.52, 9.76, 16.37], [-9.86, 7.1, 16.41], [-9.44, 12.0, 16.5], [-9.0, 5.66, 18.23], [-8.68, 10.57, 18.3], [-10.6, 12.66, 18.55], [-10.21, 9.22, 20.0], [0.37, 1.3, 7.09], [-12.99, 11.62, 7.27], [1.14, 4.1, 7.33], [-1.21, 4.05, 7.27], [-14.19, 12.28, 9.22], [-0.51, 2.69, 9.33], [-2.44, 4.76, 9.42], [-13.12, 10.2, 9.8], [-13.11, 12.52, 11.44], [0.21, 3.46, 11.85], [-15.06, 10.43, 11.9], [-12.02, 10.42, 11.92], [-0.95, 4.21, 13.86], [2.09, 4.2, 13.87], [-13.18, 11.17, 13.92], [0.15, 2.12, 14.38], [0.17, 4.47, 16.03], [-15.89, 9.8, 16.48], [-12.46, 11.92, 16.53], [1.22, 2.34, 16.58], [-11.6, 10.29, 18.37], [-13.96, 10.53, 18.52], [0.13, 3.13, 18.57], [-13.29, 13.99, 19.9], [-2.25, 6.13, 7.09], [-2.36, 1.97, 7.27], [-4.24, 4.1, 7.33], [-6.59, 4.05, 7.27], [-3.57, 2.64, 9.22], [-3.13, 7.51, 9.33], [-7.82, 4.76, 9.42], [0.26, 5.38, 9.8], [-2.49, 2.87, 11.44], [-5.17, 3.46, 11.85], [-1.67, 5.61, 11.9], [1.37, 5.6, 11.92], [-6.33, 4.21, 13.86], [-3.29, 4.2, 13.87], [0.21, 6.35, 13.92], [-2.47, 6.94, 14.36], [-5.19, 4.47, 15.98], [-2.52, 5.0, 16.47], [-1.81, 2.35, 16.47], [-1.38, 7.16, 16.56], [-1.08, 1.0, 18.35], [-0.72, 5.78, 18.57], [-2.62, 8.01, 18.45], [-3.51, 4.46, 20.09], [-0.54, 4.24, 36.11], [-2.1, 5.49, 35.52], [-0.58, 6.74, 34.63], [-1.93, 4.29, 33.52], [-0.38, 3.03, 32.68], [-2.22, 6.61, 31.85], [-0.39, 4.19, 30.8], [-2.23, 7.76, 29.95], [-0.67, 6.51, 29.08], [-2.05, 4.1, 28.02], [-0.54, 5.35, 27.15], [-2.09, 6.6, 26.3], [-0.52, 4.2, 25.25], [-2.06, 5.46, 24.41], [-0.54, 6.7, 23.55], [-1.92, 4.33, 22.48], [-0.41, 3.09, 21.63], [-2.21, 6.73, 20.77], [-13.47, 13.89, 36.11], [0.98, 5.49, 35.52], [-0.27, 1.92, 34.63], [1.15, 4.29, 33.52], [-13.31, 12.68, 32.68], [-1.91, 1.79, 31.85], [-13.33, 13.84, 30.8], [-1.92, 2.93, 29.95], [-0.36, 1.68, 29.08], [1.03, 4.1, 28.02], [-0.22, 0.52, 27.15], [-1.78, 1.78, 26.3], [-13.46, 13.84, 25.23], [1.01, 5.46, 24.4], [-0.24, 1.89, 23.56], [1.11, 4.34, 22.45], [-13.36, 12.68, 21.61], [-1.88, 1.87, 20.79], [-13.16, 9.06, 36.11], [-14.72, 10.31, 35.52], [-13.2, 11.56, 34.63], [-14.55, 9.11, 33.52], [-12.99, 7.86, 32.68], [-14.84, 11.43, 31.85], [-13.01, 9.02, 30.8], [1.16, 2.93, 29.95], [-13.29, 11.33, 29.08], [-14.67, 8.92, 28.02], [-13.15, 10.17, 27.15], [-14.71, 11.43, 26.3], [-13.15, 9.02, 25.25], [-14.69, 10.27, 24.4], [-13.17, 11.52, 23.54], [-14.57, 9.13, 22.47], [-10.29, 12.69, 21.64], [-14.91, 11.52, 20.8], [-10.08, 9.06, 36.11], [-11.64, 10.31, 35.52], [-10.12, 11.56, 34.63], [-11.47, 9.11, 33.52], [-9.92, 7.86, 32.68], [-11.76, 11.43, 31.85], [-9.94, 9.02, 30.8], [-11.77, 12.58, 29.95], [-10.21, 11.33, 29.08], [-11.59, 8.92, 28.02], [-10.08, 10.17, 27.15], [-11.63, 11.43, 26.3], [-10.07, 9.02, 25.25], [-11.63, 10.27, 24.41], [-10.11, 11.52, 23.56], [-11.54, 9.12, 22.5], [-9.94, 7.86, 21.62], [-11.79, 11.51, 20.78], [-7.01, 9.06, 36.11], [-8.57, 10.31, 35.52], [-9.81, 6.74, 34.63], [-8.39, 9.11, 33.52], [-6.84, 7.86, 32.68], [-8.69, 11.43, 31.85], [-6.86, 9.02, 30.8], [-11.46, 7.76, 29.95], [-9.9, 6.51, 29.08], [-8.51, 8.92, 28.02], [-7.0, 10.17, 27.15], [-8.56, 11.43, 26.3], [-6.98, 9.02, 25.25], [-8.54, 10.28, 24.43], [-9.79, 6.71, 23.56], [-8.44, 9.14, 22.55], [-6.8, 7.88, 21.68], [-8.76, 11.53, 20.8], [-6.69, 4.24, 36.11], [-8.25, 5.49, 35.52], [-6.73, 6.74, 34.63], [-5.32, 9.11, 33.52], [-3.77, 7.86, 32.68], [-8.37, 6.61, 31.85], [-6.55, 4.19, 30.8], [-8.38, 7.76, 29.95], [-6.82, 6.51, 29.08], [-5.44, 8.92, 28.02], [-6.69, 5.35, 27.15], [-8.24, 6.6, 26.3], [-6.66, 4.2, 25.25], [-8.22, 5.47, 24.42], [-6.7, 6.71, 23.56], [-5.28, 9.16, 22.51], [-3.75, 7.91, 21.64], [-8.33, 6.77, 20.78], [-3.62, 4.24, 36.11], [-5.18, 5.49, 35.52], [-3.66, 6.74, 34.63], [-5.0, 4.29, 33.52], [-3.45, 3.03, 32.68], [-5.3, 6.61, 31.85], [-3.47, 4.19, 30.8], [-5.31, 7.76, 29.95], [-3.75, 6.51, 29.08], [-5.12, 4.1, 28.02], [-3.61, 5.35, 27.15], [-5.17, 6.6, 26.3], [-3.59, 4.2, 25.24], [-5.14, 5.46, 24.42], [-3.62, 6.72, 23.57], [-5.02, 4.34, 22.5], [-3.44, 3.02, 21.68], [-5.22, 6.73, 20.8]], "relaxed_positions_A": [[-7.63, 6.13, 7.09], [-4.98, 6.79, 7.27], [-6.86, 8.92, 7.33], [-9.22, 8.88, 7.27], [-6.19, 7.46, 9.22], [-8.52, 7.51, 9.33], [-10.44, 9.58, 9.42], [-5.12, 5.38, 9.8], [-5.11, 7.7, 11.44], [-7.79, 8.28, 11.85], [-7.05, 5.61, 11.9], [-4.02, 5.6, 11.92], [-8.95, 9.03, 13.86], [-5.91, 9.02, 13.87], [-5.17, 6.35, 13.92], [-7.86, 6.92, 14.34], [-7.84, 9.22, 15.95], [-7.92, 4.91, 16.35], [-4.44, 7.14, 16.45], [-6.77, 7.11, 16.5], [-3.82, 5.89, 18.37], [-6.28, 5.75, 18.51], [-8.13, 7.86, 18.37], [-6.89, 9.38, 20.23], [-10.25, 10.95, 7.09], [-10.37, 6.79, 7.27], [-12.25, 8.92, 7.33], [-14.6, 8.88, 7.27], [-11.57, 7.46, 9.22], [-11.14, 12.34, 9.33], [-15.83, 9.58, 9.42], [-7.74, 10.2, 9.8], [-10.49, 7.7, 11.44], [-13.18, 8.28, 11.85], [-9.68, 10.43, 11.9], [-6.64, 10.42, 11.92], [-14.33, 9.03, 13.86], [-11.29, 9.02, 13.87], [-7.79, 11.17, 13.92], [-10.49, 11.76, 14.35], [-13.25, 9.24, 16.03], [-10.55, 9.73, 16.39], [-9.87, 7.06, 16.43], [-9.46, 11.98, 16.51], [-8.97, 5.64, 18.27], [-8.66, 10.54, 18.29], [-10.51, 12.66, 18.61], [-10.26, 9.18, 19.96], [0.37, 1.3, 7.09], [-12.99, 11.62, 7.27], [1.14, 4.1, 7.33], [-1.21, 4.05, 7.27], [-14.19, 12.28, 9.22], [-0.51, 2.69, 9.33], [-2.44, 4.76, 9.42], [-13.12, 10.2, 9.8], [-13.11, 12.52, 11.44], [0.21, 3.46, 11.85], [-15.06, 10.43, 11.9], [-12.02, 10.42, 11.92], [-0.95, 4.21, 13.86], [2.09, 4.2, 13.87], [-13.18, 11.17, 13.92], [0.16, 2.13, 14.38], [0.14, 4.47, 16.04], [-15.91, 9.8, 16.47], [-12.48, 11.92, 16.53], [1.19, 2.35, 16.6], [-11.59, 10.43, 18.36], [-13.97, 10.51, 18.52], [0.13, 3.18, 18.6], [-13.4, 14.01, 19.95], [-2.25, 6.13, 7.09], [-2.36, 1.97, 7.27], [-4.24, 4.1, 7.33], [-6.59, 4.05, 7.27], [-3.57, 2.64, 9.22], [-3.13, 7.51, 9.33], [-7.82, 4.76, 9.42], [0.26, 5.38, 9.8], [-2.49, 2.87, 11.44], [-5.17, 3.46, 11.85], [-1.67, 5.61, 11.9], [1.37, 5.6, 11.92], [-6.33, 4.21, 13.86], [-3.29, 4.2, 13.87], [0.21, 6.35, 13.92], [-2.46, 6.95, 14.37], [-5.22, 4.47, 16.0], [-2.55, 5.01, 16.49], [-1.82, 2.35, 16.47], [-1.4, 7.18, 16.58], [-1.05, 1.06, 18.36], [-0.71, 5.81, 18.55], [-2.64, 8.01, 18.48], [-3.52, 4.44, 20.13], [-0.6, 4.19, 36.16], [-2.16, 5.44, 35.57], [-0.64, 6.69, 34.68], [-1.98, 4.24, 33.57], [-0.43, 2.98, 32.73], [-2.28, 6.56, 31.9], [-0.45, 4.14, 30.85], [-2.29, 7.71, 30.0], [-0.73, 6.46, 29.13], [-2.1, 4.04, 28.07], [-0.59, 5.29, 27.2], [-2.15, 6.55, 26.35], [-0.54, 4.17, 25.3], [-2.09, 5.42, 24.45], [-0.58, 6.68, 23.6], [-1.94, 4.28, 22.53], [-0.42, 3.06, 21.67], [-2.2, 6.71, 20.76], [-13.53, 13.83, 36.16], [0.92, 5.44, 35.57], [-0.32, 1.87, 34.68], [1.09, 4.24, 33.57], [-13.36, 12.63, 32.73], [-1.96, 1.74, 31.9], [-13.38, 13.79, 30.85], [-1.97, 2.88, 30.0], [-0.41, 1.63, 29.13], [0.97, 4.04, 28.07], [-0.28, 0.47, 27.2], [-1.83, 1.73, 26.35], [-13.48, 13.81, 25.28], [0.98, 5.42, 24.43], [-0.26, 1.87, 23.62], [1.1, 4.31, 22.47], [-13.37, 12.68, 21.64], [-1.91, 1.85, 20.82], [-13.21, 9.01, 36.16], [-14.77, 10.26, 35.57], [-13.25, 11.51, 34.68], [-14.6, 9.06, 33.57], [-13.05, 7.81, 32.73], [-14.89, 11.38, 31.9], [-13.07, 8.96, 30.85], [1.1, 2.88, 30.0], [-13.34, 11.28, 29.13], [-14.72, 8.87, 28.07], [-13.21, 10.12, 27.2], [-14.76, 11.38, 26.35], [-13.17, 8.99, 25.29], [-14.72, 10.24, 24.44], [-13.21, 11.5, 23.58], [-14.59, 9.09, 22.49], [-10.32, 12.67, 21.64], [-14.93, 11.52, 20.77], [-10.14, 9.01, 36.16], [-11.7, 10.26, 35.57], [-10.18, 11.51, 34.68], [-11.53, 9.06, 33.57], [-9.97, 7.81, 32.73], [-11.82, 11.38, 31.9], [-9.99, 8.96, 30.85], [-11.83, 12.53, 30.0], [-10.27, 11.28, 29.13], [-11.65, 8.87, 28.07], [-10.13, 10.12, 27.2], [-11.69, 11.38, 26.35], [-10.1, 8.98, 25.3], [-11.65, 10.25, 24.44], [-10.13, 11.5, 23.61], [-11.56, 9.09, 22.5], [-9.97, 7.84, 21.63], [-11.84, 11.45, 20.83], [-7.06, 9.01, 36.16], [-8.62, 10.26, 35.57], [-9.86, 6.69, 34.68], [-8.45, 9.06, 33.57], [-6.9, 7.81, 32.73], [-8.74, 11.38, 31.9], [-6.92, 8.96, 30.85], [-11.51, 7.71, 30.0], [-9.95, 6.46, 29.13], [-8.57, 8.87, 28.07], [-7.06, 10.12, 27.2], [-8.61, 11.38, 26.35], [-7.0, 9.0, 25.29], [-8.57, 10.25, 24.45], [-9.82, 6.7, 23.6], [-8.49, 9.11, 22.56], [-6.81, 7.89, 21.71], [-8.79, 11.54, 20.76], [-6.75, 4.19, 36.16], [-8.31, 5.44, 35.57], [-6.79, 6.69, 34.68], [-5.37, 9.06, 33.57], [-3.82, 7.81, 32.73], [-8.43, 6.56, 31.9], [-6.6, 4.14, 30.85], [-8.44, 7.71, 30.0], [-6.88, 6.46, 29.13], [-5.49, 8.87, 28.07], [-6.74, 5.29, 27.2], [-8.3, 6.55, 26.35], [-6.7, 4.17, 25.29], [-8.25, 5.44, 24.44], [-6.73, 6.69, 23.59], [-5.27, 9.13, 22.5], [-3.76, 7.86, 21.67], [-8.32, 6.78, 20.77], [-3.67, 4.19, 36.16], [-5.23, 5.44, 35.57], [-3.71, 6.69, 34.68], [-5.06, 4.24, 33.57], [-3.51, 2.98, 32.73], [-5.35, 6.56, 31.9], [-3.53, 4.14, 30.85], [-5.36, 7.71, 30.0], [-3.8, 6.46, 29.13], [-5.18, 4.04, 28.07], [-3.67, 5.29, 27.2], [-5.22, 6.55, 26.35], [-3.62, 4.16, 25.3], [-5.17, 5.43, 24.44], [-3.64, 6.7, 23.62], [-5.03, 4.3, 22.51], [-3.45, 3.01, 21.71], [-5.26, 6.69, 20.82]], "largest_force_eV_per_A": 0.044}, "notes_on_the_results": {"warnings": ["The joined cell has rearranged, moving an atom of Pt in Pt₃Si by 2.3 Å, and another search could end elsewhere."]}, "run_times": ["structure search with the learned potential PET-MAD and D3 (222 atoms): 516 s on 16 vCPUs (AMD EPYC).", "r²SCAN+rVV10 relaxation of a slab in our DFT code, 7 runs (96 to 222 atoms): 220 to 3,696 s each on 16 vCPUs (AMD EPYC, Intel Xeon).", "r²SCAN+rVV10 single point of a slab in our DFT code, 3 runs (222 atoms): 327 to 389 s each on 60 vCPUs (Intel Xeon).", "r²SCAN+rVV10 single point of a slab in our DFT code, 4 runs (96 to 126 atoms): 163 to 177 s each on 16 vCPUs (AMD EPYC, Intel Xeon)."]}